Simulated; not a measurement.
{"formula": "Rb2SnI3Br", "space_group": "Immm", "property": "spin–orbit splittings at the band edges", "method": {"name": "r²SCAN with spin–orbit coupling", "program": "dft", "known_error": "In our tests on 11 semiconductors with no atom heavier than tellurium, r²SCAN's split-off energies were typically 5% under the measured ones (in Carrier and Wei, arXiv:cond-mat/0403409), while its gaps are usually too narrow, and its spin splittings have had only one test against measurement (Sakano et al., arXiv:1205.3005)."}, "notes": ["The bands, and so the gap, were made self-consistent with spin–orbit coupling, with no atom moved.", "The crystal has an inversion, which with time reversal keeps every level twofold, so no band's spins are split.", "Coordinates of k are in the reciprocal axes of the conventional cell.", "The remaining notes are on the crystal's structure and ground state.", "With spin–orbit coupling a gap in r²SCAN+rVV10 is usually too narrow, so it needn't be nearer the real one than the gap without."], "caution": "The crystal's structure or ground state is in some doubt; see the notes after the results.", "structure": {"cell": {"a": 5.724, "b": 6.067, "c": 18.472}, "sites": [["Rb", "4i", 0, 0, 0.3643], ["Sn", "2a", 0, 0, 0], ["I", "2d", 0.5, 0, 0.5], ["I", "4i", 0, 0, 0.1702], ["Br", "2b", 0, 0.5, 0.5]], "relaxed_in": "r²SCAN+rVV10", "starting_structure": "a calculated one from the Alexandria database"}, "values": {"r²SCAN_gap_without_the_coupling_eV": 0.97, "r²SCAN_gap_with_the_coupling_eV": 0.82, "valence_top_at": "zone-boundary point k = (0.5, 0.5, 0)", "conduction_bottom_at": "zone-boundary point k = (0.5, 0.5, 0)", "valence_spin_splitting_meV": 0, "valence_spin_splitting_coefficient_α_eV_Å": 0, "conduction_spin_splitting_meV": 0, "conduction_spin_splitting_coefficient_α_eV_Å": 0}, "ground_state": {"method": "r²SCAN+rVV10", "program": "dft", "energy_above_hull_meV_per_atom": 54, "magnetic_order": "none"}, "notes_on_the_results": {"notes": ["Without the coupling, neither edge is a threefold level that lies clear of the other bands, so no split-off energy is given.", "The remaining notes are on the crystal's structure and ground state.", "At its size, the gap in r²SCAN+rVV10 is typically 20 to 40% too narrow, by our tests, and can be under half the real one."]}, "run_times": {"this_property": ["r²SCAN single point, 2 runs (7 atoms): 9 s (32 k-points) and 20 s (144 k-points) on 4 vCPUs (Intel Xeon).", "r²SCAN single point with band energies, 2 runs (7 atoms, 32 k-points): 13 s (bands at 22 k-points) and 20 s (bands at 61 k-points) on 4 vCPUs (Intel Xeon).", "r²SCAN+SOC single point with band energies (7 atoms, 32 k-points, with a search for the band edges over many further k-points): 14 s on 16 vCPUs (Intel Xeon).", "Together these used 7.9 vCPU-minutes."]}}